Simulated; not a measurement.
{"material": "amorphous SiO₂/largely crystalline HfO₂ with an oxide layer of 75% Ba and 25% Cs", "family": "dipole layers between amorphous silica and largely crystalline hafnia", "design": {"dopant": "Ba", "codopant": "Cs", "share": 25}, "added_cations_1e14_per_cm2": {"Ba": 5.44, "Cs": 1.81}, "method": "Learned potentials made this structure. NEP89 quenched the two films, and PET-MAD relaxed them, and then, with every mass set to 25 u, melted the middle of the stack at 5000 K, held it at 3200 K for 4.5 ps, cooled it to 1400 K in 9 ps and then to 100 K, and relaxed it. r²SCAN at 500 eV (PAW, Γ point, dipole correction) then relaxed it for up to 12 steps, towards 0.12 eV/Å. Atoms tagged 0 stayed where the potentials put them, and those tagged 2 moved as one body. The undoped stacks' and crystalline oxides' values were calculated beforehand in the DFT code, with the same PAW files. A threshold shift is the vacuum step of a blank, which is the same stack with a layer of HfO₂, less this stack's.", "check_against_measurements": "This method missed its check: for six elements, differences between mean shifts were 0.32 V off, where 0.25 was allowed and predicting no change gives 0.44. That supports a large change's direction, and not its size. The other quantities are unchecked. No measured shift was compared for Ba. No measured shift was compared for Cs.", "limits": "There is no silicon channel, gate metal or fixed charge, and the layer was put at the interface by hand. The potentials have no explicit long-range electrostatics. PET-MAD's energies favour large dipoles more than r²SCAN's do, so it probably exaggerates differences between layers. The slab's free faces can set its gap. The melt's height is fixed by an assumed volume for each oxide, which the added thickness mostly repeats.", "note": "This is one small glass. Its step scatters from glass to glass by 0.6 to 1.2 V, depending on the layer, so only the mean of many is a prediction. A state's shares are as the DFT code divides it among the atoms, and another division would give other shares.", "zero_of_the_shifts": "The blank only adds HfO₂ to HfO₂, which should shift nothing, yet its vacuum step lies 0.26 ± 0.05 V from that of the stack with no layer, for an unknown cause. So the zero of these shifts is unsure by about that much, and those from the blank were mostly more negative than the measured ones.", "threshold_shift_of_all_cells_V": {"mean": -1.542, "standard_error": 0.089, "cells": 127, "mean_from_the_stack_with_no_layer": -1.273}, "r2SCAN": {"vacuum_step_hafnia_less_silica_eV": 1.393, "slab_gap_eV": 2.675, "highest_filled_state_shares": {"O": 0.92, "Si": 0.0, "Hf": 0.04, "Ba": 0.03, "Cs": 0.01}, "lowest_empty_state_shares": {"O": 0.7, "Si": 0.23, "Hf": 0.0, "Ba": 0.06, "Cs": 0.01}, "threshold_shift_V": -2.564, "largest_force_left_eV_per_angstrom": 0.092, "dopants": {"Ba": {"effective_coordination_number": 4.95, "oxygen_bond_angstrom": 2.638, "share_of_its_oxygens_on_Si": 0.43, "share_of_its_oxygens_on_Hf": 0.57}, "Cs": {"effective_coordination_number": 2.41, "oxygen_bond_angstrom": 2.801, "share_of_its_oxygens_on_Si": 0.4, "share_of_its_oxygens_on_Hf": 0.6}}, "Si_O_Si_bridges": 45, "oxygens_on_one_Si": 6, "O_O_bonds": 0}, "structure_from_the_learned_potentials": {"cell_angstrom": [10.5, 10.5, 30.0], "elements": "O O O O O Si Si O O O O O O O Si O O Si O O O Si Si Si Si O O Si O O O Si O Si O O O O O O O Si O O O Si O Si O O Si Si O O Si O Si O O Si Si O O O Si O Si O O Si O Si Hf Hf Hf Hf Hf O O O O Hf O O Hf O Hf Hf Hf O O O O Hf O Hf O O O O O O O O O O O O O O O Hf Hf O Hf O Hf O O O Hf O Hf O O O O Hf O Hf O Hf Hf Hf O O O O O O O O O Hf Ba Ba Ba O Ba O Cs Ba O Cs O O Ba O O", "tags": "111011110011111000011110100010110000011011011000010000010010110001100001212121212122212122111222111222212211211212212212111122111111212212212211111111111111111", "positions_angstrom": [[5.734, 2.635, 13.027], [2.452, 7.955, 10.729], [2.271, 4.737, 10.152], [6.349, 4.383, 5.855], [6.622, 8.89, 9.535], [3.41, 7.72, 12.059], [3.012, 4.782, 11.607], [4.98, 7.752, 11.556], [3.03, 7.819, 6.208], [0.044, 4.913, 8.586], [2.585, 10.385, 10.302], [10.014, 3.635, 12.319], [7.618, 7.715, 11.658], [9.31, 5.819, 11.016], [5.1, 1.051, 13.236], [4.617, 9.996, 6.376], [5.6, 1.878, 5.862], [1.66, 4.864, 8.642], [2.139, 3.711, 7.61], [3.055, 6.175, 12.403], [9.517, 8.181, 9.817], [8.94, 4.292, 11.302], [2.472, 8.999, 9.494], [7.954, 4.515, 6.12], [6.32, 7.705, 10.712], [3.749, 8.804, 8.556], [10.024, 2.492, 7.541], [2.183, 3.877, 5.989], [6.099, 2.631, 10.301], [4.959, 3.397, 7.935], [3.717, 1.184, 12.266], [0.925, 2.808, 12.603], [3.728, 3.622, 5.559], [8.817, 10.15, 6.256], [9.662, 0.844, 5.524], [1.021, 2.878, 5.394], [1.15, 9.013, 8.554], [7.386, 4.25, 11.86], [6.415, 6.54, 9.545], [2.187, 6.271, 8.047], [2.168, 3.89, 12.672], [5.926, 3.507, 11.698], [5.723, 0.973, 8.334], [10.182, 0.098, 10.206], [4.681, 0.878, 14.766], [6.803, 7.678, 8.406], [1.872, 5.429, 5.58], [10.202, 9.527, 9.038], [5.679, 7.827, 7.237], [6.162, 0.086, 12.554], [5.149, 3.364, 6.307], [10.038, 2.383, 5.913], [9.385, 9.998, 7.757], [8.171, 4.303, 7.735], [5.798, 0.552, 6.752], [3.627, 2.133, 9.732], [9.48, 3.697, 8.483], [8.848, 3.365, 5.373], [1.423, 1.955, 11.275], [4.233, 8.568, 7.042], [9.237, 7.449, 11.253], [9.008, 3.306, 9.984], [7.244, 10.468, 6.372], [8.555, 5.945, 5.603], [9.135, 7.288, 6.322], [4.601, 4.405, 11.448], [5.079, 2.29, 9.072], [8.223, 7.359, 7.681], [0.26, 7.228, 6.5], [1.817, 6.752, 6.535], [8.934, 8.699, 5.521], [2.881, 1.331, 10.913], [0.954, 1.409, 24.19], [5.169, 4.925, 20.426], [3.548, 3.159, 23.106], [10.249, 8.512, 20.541], [8.797, 6.659, 23.082], [2.566, 6.928, 16.951], [2.432, 4.908, 22.81], [9.469, 6.645, 21.034], [7.677, 4.91, 22.798], [2.445, 3.276, 19.251], [4.919, 3.163, 24.579], [7.361, 10.153, 24.616], [6.213, 1.407, 24.202], [8.983, 10.206, 20.768], [3.549, 6.661, 23.103], [7.717, 3.166, 19.336], [8.795, 10.159, 23.081], [2.106, 3.156, 24.627], [8.975, 4.875, 18.973], [1.248, 8.033, 19.317], [1.955, 10.0, 17.248], [6.214, 4.909, 24.199], [10.164, 3.158, 24.557], [0.958, 4.906, 24.192], [1.338, 1.465, 19.031], [6.306, 10.154, 20.543], [1.333, 5.197, 19.265], [4.958, 1.415, 22.62], [4.959, 8.409, 22.619], [7.362, 6.659, 24.613], [2.104, 6.659, 24.619], [3.788, 10.164, 20.961], [7.678, 8.408, 22.795], [10.206, 1.412, 22.601], [6.585, 1.489, 18.707], [8.971, 3.185, 20.993], [10.206, 8.413, 22.602], [8.13, 6.677, 16.792], [3.774, 3.171, 20.922], [6.215, 8.406, 24.197], [7.626, 6.582, 18.627], [7.362, 3.16, 24.615], [0.958, 8.41, 24.19], [3.79, 6.662, 20.88], [3.547, 10.162, 23.102], [4.918, 10.162, 24.574], [6.33, 6.647, 20.414], [2.103, 10.16, 24.623], [2.458, 10.19, 19.233], [6.292, 3.139, 20.745], [5.185, 1.345, 20.458], [9.162, 1.726, 18.9], [10.165, 6.66, 24.557], [4.918, 6.66, 24.579], [3.869, 4.872, 18.892], [5.235, 8.425, 20.364], [8.959, 8.202, 19.049], [2.735, 6.673, 18.87], [3.112, 8.642, 13.298], [10.274, 4.838, 20.489], [8.795, 3.16, 23.082], [10.408, 1.445, 20.473], [2.43, 1.411, 22.807], [10.206, 4.907, 22.604], [2.383, 3.158, 17.247], [2.433, 8.413, 22.809], [4.956, 4.914, 22.62], [1.007, 10.172, 20.684], [10.162, 10.165, 24.556], [7.677, 1.408, 22.804], [0.981, 3.184, 20.744], [7.824, 10.12, 18.861], [0.96, 9.949, 12.68], [10.35, 8.143, 16.932], [7.725, 0.507, 10.694], [6.488, 4.704, 18.652], [3.921, 8.974, 16.135], [8.861, 10.164, 17.201], [1.35, 5.007, 15.37], [0.336, 1.462, 16.704], [6.504, 8.495, 18.57], [7.058, 6.432, 14.324], [3.85, 1.344, 18.94], [10.029, 7.949, 12.517], [4.768, 2.538, 16.792], [3.839, 8.534, 18.884], [0.718, 1.898, 13.873]]}, "structure_after_r2SCAN": {"cell_angstrom": [10.5, 10.5, 30.0], "elements": "O O O O O Si Si O O O O O O O Si O O Si O O O Si Si Si Si O O Si O O O Si O Si O O O O O O O Si O O O Si O Si O O Si Si O O Si O Si O O Si Si O O O Si O Si O O Si O Si Hf Hf Hf Hf Hf O O O O Hf O O Hf O Hf Hf Hf O O O O Hf O Hf O O O O O O O O O O O O O O O Hf Hf O Hf O Hf O O O Hf O Hf O O O O Hf O Hf O Hf Hf Hf O O O O O O O O O Hf Ba Ba Ba O Ba O Cs Ba O Cs O O Ba O O", "tags": "111011110011111000011110100010110000011011011000010000010010110001100001212121212122212122111222111222212211211212212212111122111111212212212211111111111111111", "positions_angstrom": [[5.838, 2.52, 12.92], [2.437, 7.911, 10.674], [2.282, 4.738, 10.14], [6.349, 4.383, 5.855], [6.647, 8.907, 9.513], [3.408, 7.713, 11.996], [3.0, 4.777, 11.613], [4.965, 7.729, 11.474], [3.03, 7.819, 6.208], [0.044, 4.913, 8.586], [2.56, 10.373, 10.312], [9.991, 3.699, 12.263], [7.624, 7.748, 11.654], [9.276, 5.849, 10.942], [5.025, 1.021, 13.113], [4.617, 9.996, 6.376], [5.6, 1.878, 5.862], [1.66, 4.864, 8.642], [2.139, 3.711, 7.61], [3.074, 6.178, 12.382], [9.515, 8.192, 9.804], [8.898, 4.338, 11.267], [2.466, 8.998, 9.492], [7.954, 4.515, 6.12], [6.337, 7.734, 10.7], [3.749, 8.804, 8.556], [10.024, 2.492, 7.541], [2.183, 3.877, 5.989], [6.095, 2.632, 10.263], [4.959, 3.397, 7.935], [3.646, 1.315, 12.179], [0.883, 2.834, 12.47], [3.728, 3.622, 5.559], [8.817, 10.15, 6.256], [9.662, 0.844, 5.524], [1.021, 2.878, 5.394], [1.15, 9.013, 8.554], [7.348, 4.298, 11.809], [6.432, 6.551, 9.542], [2.187, 6.271, 8.047], [2.124, 3.896, 12.653], [5.93, 3.495, 11.664], [5.723, 0.973, 8.334], [10.178, 0.108, 10.193], [4.598, 0.915, 14.625], [6.803, 7.678, 8.406], [1.872, 5.429, 5.58], [10.202, 9.527, 9.038], [5.679, 7.827, 7.237], [5.954, -0.046, 12.387], [5.149, 3.364, 6.307], [10.038, 2.383, 5.913], [9.385, 9.998, 7.757], [8.171, 4.303, 7.735], [5.798, 0.552, 6.752], [3.596, 2.097, 9.62], [9.48, 3.697, 8.483], [8.848, 3.365, 5.373], [1.378, 2.058, 11.095], [4.233, 8.568, 7.042], [9.236, 7.463, 11.245], [8.983, 3.313, 9.969], [7.244, 10.468, 6.372], [8.555, 5.945, 5.603], [9.135, 7.288, 6.322], [4.576, 4.352, 11.467], [5.073, 2.28, 9.059], [8.223, 7.359, 7.681], [0.26, 7.228, 6.5], [1.817, 6.752, 6.535], [8.934, 8.699, 5.521], [2.818, 1.366, 10.822], [0.691, 1.641, 23.663], [4.923, 5.156, 19.916], [3.286, 3.391, 22.578], [9.995, 8.752, 20.033], [8.534, 6.891, 22.555], [2.386, 7.115, 16.47], [2.17, 5.14, 22.283], [9.09, 6.868, 20.419], [7.414, 5.142, 22.27], [2.163, 3.507, 18.771], [4.657, 3.395, 24.052], [7.099, 10.385, 24.088], [5.951, 1.639, 23.674], [8.731, 10.436, 20.277], [3.287, 6.893, 22.576], [7.447, 3.379, 18.826], [8.532, 10.391, 22.554], [1.843, 3.389, 24.099], [8.766, 5.017, 18.427], [0.992, 8.232, 18.824], [1.671, 10.209, 16.77], [5.951, 5.141, 23.672], [9.901, 3.391, 24.03], [0.696, 5.138, 23.665], [1.074, 1.684, 18.562], [6.06, 10.397, 19.985], [1.081, 5.429, 18.778], [4.696, 1.647, 22.093], [4.696, 8.641, 22.091], [7.1, 6.891, 24.086], [1.842, 6.891, 24.092], [3.541, 10.411, 20.435], [7.416, 8.64, 22.267], [9.943, 1.644, 22.073], [6.29, 1.753, 18.17], [8.713, 3.402, 20.462], [9.944, 8.645, 22.075], [8.003, 6.851, 16.414], [3.518, 3.39, 20.393], [5.953, 8.638, 23.67], [7.493, 6.814, 18.268], [7.099, 3.392, 24.088], [0.695, 8.642, 23.663], [3.545, 6.876, 20.349], [3.284, 10.394, 22.575], [4.655, 10.394, 24.047], [6.094, 6.885, 19.934], [1.841, 10.392, 24.096], [2.193, 10.42, 18.752], [6.035, 3.369, 20.234], [4.916, 1.58, 19.936], [8.857, 1.864, 18.412], [9.902, 6.892, 24.029], [4.655, 6.893, 24.051], [3.626, 5.068, 18.37], [5.002, 8.659, 19.867], [8.743, 8.545, 18.497], [2.49, 6.885, 18.397], [3.14, 8.691, 13.188], [10.012, 5.051, 19.98], [8.532, 3.392, 22.555], [10.131, 1.657, 19.983], [2.168, 1.643, 22.28], [9.944, 5.139, 22.077], [2.059, 3.4, 16.763], [2.17, 8.645, 22.282], [4.694, 5.146, 22.092], [0.748, 10.39, 20.19], [9.899, 10.397, 24.029], [7.415, 1.64, 22.277], [0.71, 3.412, 20.242], [7.568, 10.375, 18.32], [0.989, 9.946, 12.702], [10.114, 8.432, 16.408], [7.764, 0.53, 10.854], [6.257, 4.966, 18.176], [3.844, 9.181, 15.903], [8.477, 10.394, 16.578], [0.789, 5.27, 15.184], [0.024, 1.684, 16.299], [6.251, 8.693, 18.053], [6.423, 6.893, 14.355], [3.58, 1.563, 18.406], [10.073, 7.931, 12.488], [4.497, 2.888, 16.383], [3.573, 8.758, 18.424], [0.627, 1.827, 13.643]]}, "run_times": ["melt and quench of 2 cells with the learned potential PET-MAD, 64 runs (159 atoms): 1,975 to 6,452 s each on 4 vCPUs (AMD EPYC, Intel Xeon).", "r²SCAN relaxation, 127 runs (159 atoms): 155 to 1,009 s each on 16 vCPUs (AMD EPYC, Intel Xeon).", "HSE06 single point, 4 runs (159 atoms): 439 to 896 s each on 16 vCPUs (AMD EPYC, Intel Xeon).", "r²SCAN relaxation (159 atoms): 468 s on 16 vCPUs (AMD EPYC)."]}